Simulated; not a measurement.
{"title": "Selective deposition: MoO₂Cl₂ [dichlorodioxomolybdenum] on a layer of the inhibitor Hthd [2,2,6,6-tetramethyl-3,5-heptanedione (enol)] on bare TiN(100)", "layer": {"each_molecule_binds_by": "Hthd → C₁₁H₁₉O₂* + ½ H₂", "molecules_in_the_full_cell": 3, "molecules_per_nm2": 1.7, "note": "The layer is taken as given here, whether or not it would form and last at a process's temperature."}, "notation": "A star marks what is bound to the surface, and an inhibitor's group is written as its formula in square brackets.", "series": [{"series": "Selective deposition: MoO₂Cl₂ [dichlorodioxomolybdenum] on a layer of Hthd [2,2,6,6-tetramethyl-3,5-heptanedione (enol)] on each surface", "what_changes": "the surface"}, {"series": "Selective deposition: each precursor on a layer of Hthd [2,2,6,6-tetramethyl-3,5-heptanedione (enol)] on bare TiN(100)", "what_changes": "the precursor"}, {"series": "Selective deposition: MoO₂Cl₂ [dichlorodioxomolybdenum] on a layer of each inhibitor on bare TiN(100)", "what_changes": "the inhibitor"}], "method": {"slab": "The slab was cut from the bulk crystal, with 4 atomic layers. The lowest 2 are held at the bulk's places. Its pattern was then repeated in a wider cell. Learned potentials proposed the layer's packing. For this record DFT relaxed all but the 80 held atoms of the slab's 256 (Ti₈₀C₃₃H₅₇N₈₀O₆), in a periodic cell of 13.36 by 13.36 Å at 90° (1.78 nm²) that is 25 Å high. Those atoms and that height are the full layer's.", "dft": "Plane-wave PAW DFT, with a cutoff of 540 eV (around which the plane waves fade out), a 2×2 mesh of k-points shifted from Γ by 0.5 and 0.5 of a step, Gaussian smearing of 0.2 eV and a dipole correction. Each gas is one molecule in a box, at the same cutoff. Structures were converged on r²SCAN+rVV10's own forces, to 0.05 eV/Å, or at worst 0.1, unless a doubt says otherwise, by our optimiser, in which a learned potential only chooses the next point. Each energy is then a single point with a search for lower electronic states, magnetic ones included. The values in optB88-vdW and rev-vdW-DF2 are such single points on r²SCAN+rVV10's structures, and not those methods' own minima or saddles.", "search": "The structures were proposed by the potential PET-MAD (PET-MAD-S 1.6, learned from r²SCAN without spin), with D3(BJ) added. For binding, the whole precursor was dropped on the layer from up to 40 starts, and the lowest were briefly annealed with the layer. A reaction's own start counts as bound too, unless the potential's way in to it has a hump that would hinder it. A lower start behind such a hump is noted, or listed as a reaction if it binds by over 1.8 eV. Each search's energies count from the lowest, in DFT, of a few forms of the layer alone, among them any lower one that it had itself made. These reactions were searched, unless a note says otherwise: the sort that is fastest on the clean face and up to two others, at the roomiest places that the layer leaves, and the likeliest of a few sorts of attack on the inhibitor. For each, the precursor was lowered into the layer from up to 40 starts, held with its bonds half made, and annealed. The lowest structures were climbed to saddles, or scanned along those bonds. Where the top was low, the precursor was also drawn back out by stages, to look for a higher point on its way in. DFT then converged the best path's top and its products, but didn't follow the path between them. A saddle has a negative curvature in DFT along the reacting bonds, and may have soft unstable motions besides. Where none was reached, the top is a structure that springs held, without the springs' energy, which can lie above or below the true saddle. Where the way in has a top too, the values are for the one whose free energy at 500 K is estimated to be higher, and each rate takes whichever is higher by its own method and temperature. A second learned potential also annealed some of the best structures, and its structure is used where DFT found that clearly lower. A lower pose or path, or another reaction altogether, may exist.", "states": "All of these are r²SCAN+rVV10's, unless a key names another method. An atom's number is its place in the cell, and a bonded neighbour is any atom within about 1.3 times the sum of the covalent radii, which at a saddle can be a mere contact. Energies count from the surface before the step, with any arriving gas far away. Atoms' moments are Hirshfeld's. The dipole is the whole cell's, and is positive where its positive end is on top. The room above a site is the mean distance to the inhibitors' nearest heavy atom from points 1.5, 3 and 4.5 Å above it, each counted up to 6 Å. Positions are those of the precursor and the atoms that hold it, with the vacuum along +z.", "rates": "Rates are by transition-state theory, from each named method's energies on r²SCAN+rVV10's structures, with a value for each temperature. The spread is the range of the methods' logarithms. rev-vdW-DF2 and optB88-vdW are close kin, so their agreement shows little. Gases are ideal, with their translation, rigid rotation, symmetry number and spin. Vibrations from the clean face are r²SCAN+rVV10's harmonic ones for the same sort of state without the inhibitor, so they leave out any entropy that crowding takes. Estimated vibrations come from a rule of ours, which turns a gas's rigid motions into soft vibrations and is fitted to calculated ones, so their prefactors are only typical ones. On 919 calculated states, most of them outside that fit, it misses the free energy's thermal part by 12% on average (about 13-fold in a rate at 280 °C), and by far more with bulky ligands, so it's shifted to match a like calculated state where there is one. Every site is taken to cover 0.2 nm², to match the calculated one, to ignore its neighbours and to trap each molecule that strikes it while it's empty. Desorption follows from that by detailed balance. “At once” marks a constant over kT/h, about 10¹³ s⁻¹, where this theory fails and no spread is given. A reaction's rate is how fast an unreacted site is converted for good, if that were its only reaction. A product can fall back until its by-product leaves, or until a further step uses it up, which is assumed to take a second. Only the time that a site spends unreacted is counted, unless a reaction's note says otherwise, so a rate can exceed that step's. The rate includes the wait for a molecule, so it can't exceed the collisions, and methods that all reach that limit may still differ on the barrier. Tunnelling, other conformers and a weakly bound molecule's free gliding are left out, so the spread isn't the whole error. These are single steps on an ideal face, and not rates of growth. An unbonded top on the way in has a loose molecule's estimate, plus 0.14 eV at 500 K, which is the mean excess of six such tops' own vibrations on oxides."}, "known_errors": ["This method's transition states missed our check against measurements: r²SCAN+rVV10 put 18 of 19, mostly of small molecules on silicon and metals, lower against the gas than experiments do, and was off by 0.38 eV on average (76% of their mean size, or 3.7 decades in a rate at 250 °C), and rev-vdW-DF2 by 0.30 eV (59%). A second check judged r²SCAN+rVV10's mean errors by pass marks that we fixed beforehand. Its measurements are mostly of small molecules, and its desorptions mostly of weakly bound ones, near 200 K. The 55 free-energy barriers to desorption from metals were 22% off, mostly too high, which passes, but is no better than guessing one value for all (rev-vdW-DF2 was 30% off, mostly too low, and misses). Without Au and Ag r²SCAN+rVV10's error is 32%, which would miss. The 31 on bare oxides and graphite were 18% off, which passes (rev-vdW-DF2 was 29% off, and misses). The 20 prefactors of desorption were 1.5 decades off, mostly too high, which only just passes, but is no better than guessing one value for all. The 16 free-energy barriers to a first reaction on metals were 26% off, mostly too low, which misses (rev-vdW-DF2 was 26% off, mostly too low, and misses). The 14 free-energy barriers to a layer's decomposition on metals were 51% off, mostly too high, which misses, and is no better than guessing one value for all (rev-vdW-DF2 was 50% off, and misses). The worst was four times too high, in a perfect layer that left its fragments no free site, and 3 more layers gave no value. The 10 chances that a precursor reacts at a collision were 4.2 decades off, too high in 8, which misses, and is no better than guessing one value for all (rev-vdW-DF2 was 4.0 decades off, too high in 8, and misses). About half of those references are our estimates from the dose that saturates a face, whereas the calculation is for its best site. The 12 chances that H₂ or CH₄ reacts at a collision with a metal were 1.6 decades off, too high in 12, which passes (rev-vdW-DF2 was 1.0 decades off, too high in 10, and passes). The 43 full layers' densities were 27% off, which misses. On metals the outcome was right for 42 of 43 molecules that react on heating, and 18 of 27 that leave whole, which misses. Another 5 of its slowest cases hadn't ended. No rate was checked for a precursor of Mo, Ru or Hf, on a native oxide, or for any precursor on a layer.", "The layer is one packing in a small periodic cell, on an ideal slab, and a missing molecule repeats in every cell. A real layer has a range of gaps, and boundaries and dirt, and can spread aside to make room. A co-reactant can also change it, as by hydrolysing a silane's remaining ligands. So these numbers don't say whether a real film grows. No barrier in a layer has been checked against a measurement.", "Forty cases on layers were searched again, from another seed and with twice the effort. In r²SCAN+rVV10, 76 bound states moved by 0.06 eV on average (5% of the binding), and three were lower by 0.2 to 0.9 eV. 126 reactions' tops moved by 0.15 eV (13% of their mean distance from the gas's level): 12 were lower by 0.2 to 1.3 eV, and 14 higher by 0.2 to 1.0. So the fastest rate at 250 °C moved over a hundredfold on 17 of 75 faces. Both searches share their potentials and their rules for sites, and can miss the same path.", "Outside the rates, energies are electronic ones, extrapolated to no smearing, with no zero-point, thermal or entropy terms and no spin–orbit coupling. They hold for this slab and coverage, and the slab's size wasn't varied for this case.", "These are calculated steps on ideal slabs, and no forecast of whether or where a film grows, even where the methods agree. A rule that we built on such steps called 22 of 50 published cases of selective deposition rightly (44%), where always saying “no selectivity” gets 25."], "on_the_full_layer": {"doubts": ["Some of these results are doubtful; see the notes after them."], "the_layer_alone": {"room_above_the_roomiest_site_Å": 2.8, "work_function_eV": 2.55, "dipole_e_Å": -0.03}, "binding": {"doubts": ["Some of these results are doubtful; see the notes after them."], "value": {"quantity": "adsorption energy of the whole precursor, which is negative where it binds", "eV": {"r²SCAN+rVV10": -1.53, "optB88-vdW": -1.34, "rev-vdW-DF2": -1.03}, "agreement": "The slab's 3 methods with dispersion agree on the sign, and span 0.50 eV, or 33% of r²SCAN+rVV10's value."}, "held_by": "the charge that it has traded with the surface, with no bond or hydrogen bond, going by distances", "shortest_distances_Å": {"its Cl to the face's Ti": 3.11}, "height_of_its_Mo_above_the_undisturbed_layer's_highest_heavy_atom_Å": -0.2, "bader_charge_of_the_bound_molecule_e": -0.89, "notes": ["optB88-vdW's values are less sure, since the program warned of the bound precursor and the layer alone (density in vacuum).", "rev-vdW-DF2's values are less sure, since the program warned of the bound precursor and the layer alone (density in vacuum)."], "notes_on_the_results": {"doubts": ["The whole precursor binds more strongly once it has entered between the inhibitors, which is listed as a reaction.", "The bound precursor is partly or wholly an ion, with no bond to the face or the layer. Such ions repel, so this binding holds only for about one to a cell, and doesn't show that they would fill the sites. No hybrid checked that transfer of charge, which semilocal functionals tend to overstate.", "The program warned of the electronic state or energy of the bound precursor (density in vacuum)."]}}, "reactions": [{"sort": "scission of its Mo–Cl bond", "equation": "MoO₂Cl₂ → MoO₂Cl* + Cl*"}, {"sort": "the whole precursor's entry between the inhibitors, to bind there", "equation": "MoO₂Cl₂ → MoO₂Cl₂*, between the inhibitors"}], "not_searched": ["No further reaction was searched, since in the learned potential the precursor reacts freely with the face itself."], "rates": {"celsius": [250, 400, 550], "gas_pressure_Pa": 10, "log10_collisions_with_a_site_per_second": [4.2, 4.2, 4.1], "the_whole_molecule": {"vibrations": "estimated", "entropy_of_adsorption_J_per_mol_K_at_400_C_and_1_bar": -163, "desorption": {"log10_prefactor_per_second_at_400_C": 16.4, "arrhenius_activation_energy_eV_at_400_C": {"r²SCAN+rVV10": 1.38, "rev-vdW-DF2": 0.88, "optB88-vdW": 1.19}, "log10_rate_constant_per_second": {"r²SCAN+rVV10": [3.1, 6.1, 7.9], "rev-vdW-DF2": [7.9, 9.8, 11.0], "optB88-vdW": [4.9, 7.5, 9.1], "spread": [4.8, 3.7, 3.1]}}, "log10_share_of_sites_taken_if_it_did_not_react": {"r²SCAN+rVV10": [0.0, -1.9, -3.8], "rev-vdW-DF2": [-3.7, -5.7, -6.9], "optB88-vdW": [-0.8, -3.3, -5.0], "spread": [3.7, 3.8, 3.1]}}, "reactions": [{"equation": "MoO₂Cl₂ → MoO₂Cl* + Cl*"}, {"equation": "MoO₂Cl₂ → MoO₂Cl₂*, between the inhibitors"}]}, "notes_on_the_results": {"doubts": ["The program warned of the electronic state or energy of the layer alone (density in vacuum)."]}}, "on_the_layer_with_one_molecule_missing": {"doubts": ["Some of these results are doubtful; see the notes after them."], "the_layer_alone": {"room_above_the_roomiest_site_Å": 4.4, "work_function_eV": 2.61, "dipole_e_Å": -0.07}, "binding": {"doubts": ["Some of these results are doubtful; see the notes after them."], "value": {"quantity": "adsorption energy of the whole precursor, which is negative where it binds", "eV": {"r²SCAN+rVV10": -4.82, "optB88-vdW": -4.34, "rev-vdW-DF2": -4.06}, "agreement": "The slab's 3 methods with dispersion agree on the sign, and span 0.76 eV, or 16% of r²SCAN+rVV10's value."}, "held_by": "bonding of its O to the face's Ti, bonding of its Mo to the face's N and bonding of its Cl to the face's Ti", "shortest_distances_Å": {"its O to the face's Ti": 1.9, "its Mo to the face's N": 2.04}, "height_of_its_Mo_above_the_undisturbed_layer's_highest_heavy_atom_Å": -3.6, "bader_charge_of_the_bound_molecule_e": -1.68, "notes": ["optB88-vdW's values are less sure, since the program warned of the bound precursor and the layer alone (density in vacuum).", "rev-vdW-DF2's values are less sure, since the program warned of the bound precursor and the layer alone (density in vacuum)."], "notes_on_the_results": {"doubts": ["The program warned of the electronic state or energy of the bound precursor (density in vacuum)."]}}, "reactions": [{"sort": "scission of its Mo–Cl bond", "equation": "MoO₂Cl₂ → MoO₂Cl* + Cl*", "outcome": "Its products didn't keep their bonds as DFT relaxed them."}], "not_searched": ["No further reaction was searched, since in the learned potential the precursor reacts freely with the face itself."], "note_on_the_rates": "The bound precursor hardly leaves at these temperatures, so its metal is taken up however slowly it then reacts.", "rates": {"celsius": [250, 400, 550], "gas_pressure_Pa": 10, "log10_collisions_with_a_site_per_second": [4.2, 4.2, 4.1], "the_whole_molecule": {"vibrations": "estimated", "entropy_of_adsorption_J_per_mol_K_at_400_C_and_1_bar": -214, "desorption": {"log10_prefactor_per_second_at_400_C": 19.1, "arrhenius_activation_energy_eV_at_400_C": {"r²SCAN+rVV10": 4.75, "rev-vdW-DF2": 3.99, "optB88-vdW": 4.26}, "log10_rate_constant_per_second": {"r²SCAN+rVV10": [-26.6, -16.4, -10.0], "rev-vdW-DF2": [-19.4, -10.8, -5.4], "optB88-vdW": [-22.0, -12.8, -7.0], "spread": [7.2, 5.6, 4.6]}}, "log10_share_of_sites_taken_if_it_did_not_react": {"r²SCAN+rVV10": [0.0, 0.0, 0.0], "rev-vdW-DF2": [0.0, 0.0, 0.0], "optB88-vdW": [0.0, 0.0, 0.0], "spread": [0.0, 0.0, 0.0]}}}, "notes_on_the_results": {"doubts": ["The program warned of the electronic state or energy of the layer alone (density in vacuum).", "No reaction with lasting products was found, which doesn't show that there is none."]}}, "run_times": ["annealing of the layer with the learned potential PET-MAD and D3(BJ), 2 runs (224 to 256 atoms): 528 to 1,101 s each on 16 vCPUs (Intel Xeon).", "search for the precursor's poses on the layer with the learned potential PET-MAD and D3(BJ), 2 runs (229 to 261 atoms): 992 to 2,421 s each on 16 vCPUs (AMD EPYC, Intel Xeon).", "search for the precursor's reaction in the layer with the learned potential PET-MAD and D3(BJ), 2 runs (229 to 261 atoms): 2,847 to 9,021 s each on 16 vCPUs (AMD EPYC, Intel Xeon).", "r²SCAN+rVV10 relaxation of a molecule in the DFT code, with the learned potential PET-MAD choosing the steps (5 atoms): 22 s on 8 vCPUs (AMD EPYC).", "r²SCAN+rVV10 single point of a molecule in the DFT code, with a search for lower electronic states (5 atoms): 33 s on 8 vCPUs (AMD EPYC).", "r²SCAN+rVV10 relaxation, with the learned potential PET-MAD choosing the steps, 9 runs (224 to 261 atoms): 273 to 915 s each on 16 vCPUs (AMD EPYC, Intel Xeon).", "anneals by molecular dynamics, and relaxations with a learned potential, and not DFT, 3 runs (229 to 261 atoms): 73 to 170 s each on one shared H100.", "r²SCAN+rVV10 single point, with a search for lower electronic states, 8 runs (224 to 261 atoms): 1,204 to 3,128 s each on 16 vCPUs (AMD EPYC, Intel Xeon).", "r²SCAN+rVV10 relaxation, with the learned potential PET-MAD choosing the steps (261 atoms): 1,123 s on 32 vCPUs (Intel Xeon).", "r²SCAN+rVV10 single point, with a search for lower electronic states, 3 runs (261 atoms): 379 to 1,120 s each on 32 vCPUs (AMD EPYC, Intel Xeon).", "r²SCAN+rVV10 held relaxation, with the learned potential PET-MAD choosing the steps (261 atoms): 593 s on 16 vCPUs (Intel Xeon).", "r²SCAN+rVV10 held relaxation, with the learned potential PET-MAD choosing the steps (261 atoms): 1,199 s on 32 vCPUs (Intel Xeon).", "r²SCAN+rVV10 search for a saddle in the DFT code, with the learned potential PET-MAD choosing the steps (261 atoms): 607 s on 16 vCPUs (AMD EPYC).", "r²SCAN+rVV10 search for a saddle in the DFT code, with the learned potential PET-MAD choosing the steps (261 atoms): 988 s on 32 vCPUs (AMD EPYC).", "rev-vdW-DF2 single point, with a search for lower electronic states, 5 runs (224 to 261 atoms): 400 to 2,025 s each on 16 vCPUs (AMD EPYC, Intel Xeon).", "optB88-vdW single point, with a search for lower electronic states, 5 runs (224 to 261 atoms): 785 to 2,025 s each on 16 vCPUs (AMD EPYC, Intel Xeon).", "rev-vdW-DF2 single point of a molecule in the DFT code, with a search for lower electronic states (5 atoms): 16 s on 8 vCPUs (AMD EPYC).", "optB88-vdW single point of a molecule in the DFT code, with a search for lower electronic states (5 atoms): 15 s on 8 vCPUs (AMD EPYC).", "rev-vdW-DF2 single point, with a search for lower electronic states, 3 runs (261 atoms): 335 to 807 s each on 32 vCPUs (AMD EPYC, Intel Xeon).", "optB88-vdW single point, with a search for lower electronic states, 3 runs (261 atoms): 419 to 1,191 s each on 32 vCPUs (AMD EPYC, Intel Xeon)."]}